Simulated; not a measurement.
{"material": "amorphous SiO₂/largely crystalline HfO₂ with an oxide layer of 75% Ge and 25% Pm", "family": "dipole layers between amorphous silica and largely crystalline hafnia", "design": {"dopant": "Ge", "codopant": "Pm", "share": 25}, "added_cations_1e14_per_cm2": {"Ge": 5.44, "Pm": 1.81}, "method": "Learned potentials made this structure. NEP89 quenched the two films, and PET-MAD relaxed them, and then, with every mass set to 25 u, melted the middle of the stack at 5000 K, held it at 3200 K for 4.5 ps, cooled it to 1400 K in 9 ps and then to 100 K, and relaxed it. r²SCAN in our DFT code at 500 eV (PAW, Γ point, dipole correction) then relaxed it for up to 12 steps, towards 0.12 eV/Å. Atoms tagged 0 stayed where the potentials put them, and those tagged 2 moved as one body. The undoped stacks' and crystalline oxides' values were calculated beforehand in our DFT code, with the same PAW files. A threshold shift is the vacuum step of a blank, which is the same stack with a layer of HfO₂, less this stack's. The learned potential is poor for open 4f shells, so it melted La in place of Pm, and only the DFT relaxation tells the two apart. There Pm is trivalent, with its 4f electrons held in the core, so their levels are left out of the gap.", "check_against_measurements": "This method missed its check: for six elements, differences between mean shifts were 0.32 V off, where 0.25 was allowed and predicting no change gives 0.44. That supports a large change's direction, and not its size. The other quantities are unchecked. No measured shift was compared for Ge. No measured shift was compared for Pm.", "limits": "There is no silicon channel, gate metal or fixed charge, and the layer was put at the interface by hand. The potentials have no explicit long-range electrostatics. PET-MAD's energies favour large dipoles more than r²SCAN's do, so it probably exaggerates differences between layers. The slab's free faces can set its gap. The melt's height is fixed by an assumed volume for each oxide, which the added thickness mostly repeats.", "note": "This is one small glass. Its step scatters from glass to glass by 0.6 to 1.2 V, depending on the layer, so only the mean of many is a prediction. A state's shares are as our DFT code divides it among the atoms, and another division would give other shares.", "caution": "Some of these results are doubtful; see the notes after them.", "zero_of_the_shifts": "The blank only adds HfO₂ to HfO₂, which should shift nothing, yet its vacuum step lies 0.26 ± 0.05 V from that of the stack with no layer, for an unknown cause. So the zero of these shifts is unsure by about that much, and those from the blank were mostly more negative than the measured ones. This layer's mean shift is negative from the blank and positive from the stack with no layer, so the calculation doesn't show which way it moves a threshold.", "threshold_shift_of_all_cells_V": {"mean": -0.128, "standard_error": 0.075, "cells": 126, "mean_from_the_stack_with_no_layer": 0.147}, "r2SCAN": {"vacuum_step_hafnia_less_silica_eV": -0.767, "slab_gap_eV": 3.948, "highest_filled_state_shares": {"O": 0.94, "Si": 0.0, "Hf": 0.04, "Ge": 0.0, "Pm": 0.02}, "lowest_empty_state_shares": {"O": 0.59, "Si": 0.11, "Hf": 0.13, "Ge": 0.13, "Pm": 0.03}, "threshold_shift_V": -0.584, "largest_force_left_eV_per_angstrom": 0.079, "dopants": {"Ge": {"effective_coordination_number": 4.1, "oxygen_bond_angstrom": 1.766, "share_of_its_oxygens_on_Si": 0.17, "share_of_its_oxygens_on_Hf": 0.7}, "Pm": {"effective_coordination_number": 5.32, "oxygen_bond_angstrom": 2.386, "share_of_its_oxygens_on_Si": 0.17, "share_of_its_oxygens_on_Hf": 0.58}}, "Si_O_Si_bridges": 45, "oxygens_on_one_Si": 6, "O_O_bonds": 0}, "structure_from_the_learned_potentials": {"cell_angstrom": [10.5, 10.5, 29.0], "elements": "O O O O Si O O Si O Si O Si O O O O O Si Si O O Si Si Si O Si O O O Si O O O Si Si O O O Si O Si O O Si O Si O O Si O O O O O Si O O O O O O Si O Si Si O O O Si O O Si O O Hf O O O O O Hf O Hf Hf O O O Hf Hf O Hf Hf O O Hf Hf O O O O O O O O O Hf O O Hf Hf O O O O O O O Hf O O O Hf Hf Hf O Hf Hf O O O Hf O O O Hf O O O Hf O Hf O Hf O O Ge Ge O Ge Ge O O O O O O O Ge Pm O Pm O O O O Ge O", "tags": "11101010110011101010101001111111010100000111000000000001100111001111000111221212221211212222211111112212122121221211212111211122221221122111212211111111111111111111111", "positions_angstrom": [[0.303, 8.585, 15.036], [7.895, 8.17, 9.848], [10.469, 2.029, 12.967], [5.884, 2.443, 5.543], [0.906, 1.842, 11.621], [0.564, 1.267, 5.458], [7.014, 2.754, 11.72], [8.22, 1.629, 8.343], [8.858, 5.872, 8.988], [5.011, 4.994, 10.007], [4.979, 0.571, 7.308], [3.121, 4.092, 7.725], [6.647, 0.264, 12.427], [0.661, 8.825, 9.974], [1.422, 8.592, 12.727], [8.508, 2.124, 5.303], [9.488, 9.392, 11.778], [9.2, 8.319, 5.92], [1.439, 7.75, 9.05], [8.0, 7.351, 5.314], [5.834, 0.955, 9.924], [5.835, 0.018, 8.561], [8.523, 8.123, 11.383], [1.862, 1.843, 8.82], [3.276, 1.653, 5.674], [4.433, 7.703, 9.131], [8.416, 2.236, 9.79], [3.708, 4.911, 9.001], [9.597, 6.877, 11.372], [1.616, 9.228, 14.295], [6.546, 4.413, 9.856], [0.813, 6.247, 9.509], [7.012, 6.582, 7.591], [9.86, 5.775, 10.227], [3.934, 6.487, 6.212], [2.932, 7.876, 9.708], [9.583, 1.3, 7.539], [5.411, 6.386, 5.518], [4.66, 1.943, 6.492], [0.157, 7.94, 5.271], [6.974, 6.236, 5.99], [1.313, 0.283, 11.602], [3.216, 2.053, 9.749], [7.809, 3.552, 10.543], [1.915, 0.639, 7.728], [9.534, 1.0, 5.936], [1.792, 3.168, 7.857], [2.84, 7.321, 5.353], [8.152, 7.243, 8.551], [7.395, 0.229, 8.155], [2.162, 9.77, 5.467], [4.149, 7.168, 7.654], [7.429, 4.682, 5.671], [3.195, 5.057, 6.437], [1.643, 8.293, 5.85], [4.581, 1.777, 11.991], [5.169, 6.622, 10.133], [9.048, 9.944, 5.669], [7.467, 2.858, 7.585], [7.376, 7.928, 12.45], [4.297, 4.222, 11.27], [6.083, 1.427, 11.467], [4.41, 3.12, 7.582], [1.981, 0.748, 6.083], [3.561, 2.741, 11.211], [0.668, 2.006, 9.967], [5.317, 9.05, 8.981], [2.148, 2.844, 11.966], [7.337, 3.072, 5.976], [9.196, 7.953, 7.523], [1.437, 8.235, 7.447], [0.597, 9.355, 11.508], [2.962, 8.576, 14.9], [0.368, 5.7, 19.781], [2.128, 0.387, 23.301], [0.375, 6.785, 23.726], [2.242, 5.881, 18.088], [2.131, 9.633, 21.717], [3.646, 5.619, 15.761], [5.629, 9.641, 21.714], [9.127, 0.388, 23.299], [5.628, 7.114, 21.914], [9.223, 9.749, 19.556], [5.628, 0.39, 23.298], [6.127, 8.966, 17.652], [5.942, 3.976, 17.78], [5.628, 1.864, 21.908], [5.552, 5.278, 16.13], [7.379, 8.227, 22.197], [7.379, 4.345, 23.671], [5.628, 5.64, 23.302], [0.38, 2.973, 22.199], [3.879, 4.344, 23.674], [0.368, 3.115, 20.029], [1.908, 4.8, 16.077], [7.32, 2.285, 18.139], [3.736, 8.29, 20.058], [1.743, 3.234, 14.891], [0.398, 8.428, 20.013], [1.6, 3.45, 17.74], [0.378, 4.343, 23.671], [9.129, 7.109, 21.905], [5.846, 1.293, 19.006], [7.381, 6.787, 23.724], [7.639, 8.573, 20.018], [7.379, 2.977, 22.197], [2.128, 7.106, 21.911], [5.097, 6.476, 18.1], [3.877, 8.225, 22.201], [8.965, 4.751, 19.622], [7.378, 9.595, 23.672], [0.377, 9.592, 23.668], [7.172, 5.956, 19.758], [2.128, 1.856, 21.91], [4.476, 8.863, 12.645], [3.808, 3.1, 19.757], [3.876, 6.786, 23.729], [7.249, 7.336, 14.381], [9.129, 1.859, 21.91], [7.316, 3.394, 20.033], [1.499, 5.961, 14.171], [0.052, 2.069, 18.107], [3.878, 2.976, 22.199], [1.964, 4.424, 19.571], [3.29, 0.414, 18.707], [2.131, 9.627, 19.617], [2.128, 5.636, 23.303], [5.628, 4.392, 21.716], [3.877, 1.536, 23.725], [3.879, 9.594, 23.675], [0.254, 7.096, 18.269], [7.377, 1.538, 23.723], [9.126, 9.636, 21.714], [2.358, 8.323, 18.022], [5.603, 4.812, 19.63], [9.129, 4.386, 21.713], [0.378, 1.534, 23.729], [5.699, 6.173, 14.171], [7.318, 7.529, 18.271], [9.27, 8.586, 17.933], [9.128, 5.639, 23.297], [9.004, 6.186, 18.228], [0.379, 8.222, 22.196], [2.13, 4.385, 21.718], [0.373, 6.153, 16.411], [0.119, 6.844, 14.779], [3.531, 6.991, 18.831], [4.142, 1.889, 16.82], [5.528, 9.921, 13.48], [4.277, 1.827, 18.606], [5.535, 3.634, 14.958], [9.064, 3.481, 18.033], [3.722, 5.617, 20.038], [4.802, 0.676, 14.595], [6.295, 9.06, 14.815], [6.915, 1.606, 16.314], [9.057, 6.512, 14.223], [0.745, 1.844, 14.611], [3.623, 6.87, 13.333], [0.603, 0.363, 19.122], [4.414, 9.642, 16.65], [8.726, 0.985, 18.693], [10.414, 1.652, 16.14], [9.212, 4.379, 10.878], [7.079, 6.606, 16.336], [5.428, 2.042, 15.545], [1.648, 0.33, 14.427]]}, "structure_after_r2SCAN": {"cell_angstrom": [10.5, 10.5, 29.0], "elements": "O O O O Si O O Si O Si O Si O O O O O Si Si O O Si Si Si O Si O O O Si O O O Si Si O O O Si O Si O O Si O Si O O Si O O O O O Si O O O O O O Si O Si Si O O O Si O O Si O O Hf O O O O O Hf O Hf Hf O O O Hf Hf O Hf Hf O O Hf Hf O O O O O O O O O Hf O O Hf Hf O O O O O O O Hf O O O Hf Hf Hf O Hf Hf O O O Hf O O O Hf O O O Hf O Hf O Hf O O Ge Ge O Ge Ge O O O O O O O Ge Pm O Pm O O O O Ge O", "tags": "11101010110011101010101001111111010100000111000000000001100111001111000111221212221211212222211111112212122121221211212111211122221221122111212211111111111111111111111", "positions_angstrom": [[-0.166, 8.046, 14.645], [7.836, 8.175, 9.818], [10.244, 1.753, 12.736], [5.884, 2.443, 5.543], [0.838, 1.691, 11.526], [0.564, 1.267, 5.458], [7.016, 2.573, 11.779], [8.22, 1.629, 8.343], [8.832, 5.865, 9.002], [4.944, 4.979, 10.059], [4.979, 0.571, 7.308], [3.121, 4.092, 7.725], [6.352, 0.048, 12.399], [0.528, 8.788, 9.828], [1.22, 8.33, 12.481], [8.508, 2.124, 5.303], [9.395, 9.42, 11.676], [9.2, 8.319, 5.92], [1.393, 7.697, 9.024], [8.0, 7.351, 5.314], [5.796, 0.948, 9.919], [5.835, 0.018, 8.561], [8.425, 8.135, 11.36], [1.862, 1.843, 8.82], [3.276, 1.653, 5.674], [4.4, 7.701, 9.143], [8.404, 2.231, 9.791], [3.681, 4.9, 9.008], [9.503, 6.883, 11.377], [1.192, 8.767, 14.095], [6.454, 4.323, 9.994], [0.775, 6.202, 9.568], [7.012, 6.582, 7.591], [9.793, 5.748, 10.268], [3.934, 6.487, 6.212], [2.877, 7.838, 9.691], [9.583, 1.3, 7.539], [5.411, 6.386, 5.518], [4.66, 1.943, 6.492], [0.157, 7.94, 5.271], [6.974, 6.236, 5.99], [1.336, 0.149, 11.496], [3.19, 2.076, 9.755], [7.755, 3.468, 10.628], [1.915, 0.639, 7.728], [9.534, 1.0, 5.936], [1.792, 3.168, 7.857], [2.84, 7.321, 5.353], [8.152, 7.243, 8.551], [7.395, 0.229, 8.155], [2.162, 9.77, 5.467], [4.149, 7.168, 7.654], [7.429, 4.682, 5.671], [3.195, 5.057, 6.437], [1.643, 8.293, 5.85], [4.51, 1.799, 11.981], [5.148, 6.597, 10.11], [9.048, 9.944, 5.669], [7.467, 2.858, 7.585], [7.254, 7.923, 12.392], [4.113, 4.272, 11.31], [5.984, 1.327, 11.496], [4.41, 3.12, 7.582], [1.981, 0.748, 6.083], [3.462, 2.742, 11.238], [0.623, 1.925, 9.9], [5.279, 9.055, 8.98], [2.021, 2.74, 11.948], [7.337, 3.072, 5.976], [9.196, 7.953, 7.523], [1.437, 8.235, 7.447], [0.494, 9.286, 11.361], [2.533, 8.105, 14.7], [-0.191, 5.162, 19.382], [1.593, -0.181, 22.917], [-0.16, 6.218, 23.341], [1.7, 5.432, 17.716], [1.596, 9.066, 21.332], [3.185, 5.227, 15.391], [5.094, 9.073, 21.329], [8.592, -0.18, 22.915], [5.093, 6.546, 21.53], [8.712, 9.223, 19.17], [5.093, -0.177, 22.913], [5.42, 8.364, 17.389], [5.446, 3.459, 17.386], [5.093, 1.296, 21.523], [5.077, 4.804, 15.77], [6.844, 7.66, 21.813], [6.844, 3.777, 23.286], [5.092, 5.072, 22.918], [-0.156, 2.405, 21.815], [3.344, 3.776, 23.289], [-0.131, 2.569, 19.67], [1.461, 4.374, 15.754], [6.818, 1.763, 17.748], [3.192, 7.732, 19.704], [1.426, 2.736, 14.689], [-0.115, 7.876, 19.59], [1.095, 2.986, 17.4], [-0.157, 3.775, 23.286], [8.594, 6.541, 21.52], [5.356, 0.756, 18.622], [6.846, 6.22, 23.34], [7.116, 8.06, 19.647], [6.844, 2.41, 21.812], [1.593, 6.538, 21.526], [4.591, 5.88, 17.728], [3.342, 7.658, 21.816], [8.394, 4.237, 19.263], [6.843, 9.027, 23.288], [-0.158, 9.025, 23.283], [6.617, 5.427, 19.413], [1.593, 1.288, 21.525], [4.224, 8.415, 12.378], [3.308, 2.577, 19.397], [3.341, 6.218, 23.345], [6.792, 6.924, 14.116], [8.594, 1.291, 21.525], [6.772, 2.857, 19.646], [1.064, 5.512, 13.774], [-0.45, 1.58, 17.804], [3.342, 2.409, 21.814], [1.434, 3.943, 19.209], [2.788, -0.106, 18.363], [1.616, 9.08, 19.226], [1.592, 5.069, 22.918], [5.092, 3.824, 21.331], [3.342, 0.968, 23.341], [3.344, 9.027, 23.29], [-0.353, 6.556, 17.873], [6.842, 0.97, 23.338], [8.59, 9.069, 21.33], [1.994, 7.883, 17.578], [5.056, 4.262, 19.258], [8.594, 3.818, 21.328], [-0.157, 0.966, 23.344], [5.264, 5.769, 13.796], [6.711, 7.028, 17.95], [8.706, 8.075, 17.544], [8.593, 5.071, 22.912], [8.432, 5.658, 17.854], [-0.156, 7.655, 21.812], [1.595, 3.817, 21.333], [-0.156, 5.633, 16.007], [-0.376, 6.309, 14.358], [3.039, 6.498, 18.419], [3.629, 1.362, 16.484], [5.198, 9.516, 13.251], [3.781, 1.299, 18.268], [4.965, 3.173, 14.601], [8.544, 2.97, 17.693], [3.188, 5.097, 19.64], [4.258, 0.194, 14.277], [5.823, 8.633, 14.646], [6.402, 1.146, 15.907], [8.536, 5.947, 13.894], [0.35, 1.412, 14.41], [3.205, 6.514, 13.151], [0.09, -0.178, 18.733], [3.827, 9.248, 16.323], [8.22, 0.465, 18.32], [9.873, 1.242, 15.822], [9.126, 4.365, 10.93], [6.601, 6.131, 15.995], [4.887, 1.577, 15.193], [1.184, -0.149, 14.339]]}, "notes_on_the_results": {"known_limit": "Where our DFT code holds a lanthanide's 4f shell in the core, it uses pslibrary's PAW files with an added f projector. That projector was set by agreement with VASP, so a repeat in VASP isn't wholly independent. "}, "run_times": ["melt and quench of 2 cells with the learned potential PET-MAD, 64 runs (167 atoms): 2,065 to 4,726 s each on 4 vCPUs (AMD EPYC, Intel Xeon).", "r²SCAN relaxation in our DFT code, 127 runs (167 atoms): 105 to 1,175 s each on 16 vCPUs (AMD EPYC, Intel Xeon).", "HSE06 single point in our DFT code, 4 runs (167 atoms): 451 to 855 s each on 16 vCPUs (AMD EPYC)."]}